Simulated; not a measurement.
{"material": "amorphous Be₀.₉Ge₀.₁O₁.₁ on 4H-SiC", "family": "amorphous insulators on GaN and silicon carbide", "design": {"channel": "4H-SiC", "host": "Be", "guest": "Ge", "share": 0.1, "nitrogen": 0}, "what": "one cell of amorphous Be₀.₉Ge₀.₁O₁.₁", "formula": "Be62Ge7O76", "method": "Quenched from the melt with the learned potential PET-MAD, which also gave the vibrations, and relaxed with its cell in r²SCAN (our DFT code). The gap with vibrations is from one snapshot, so its difference from the gap at rest is noisy. A gap is at Γ. It passes over one filled level for every 20 anions, and up to as many empty ones that are spread over fewer than ten atoms. The optical permittivity is from r²SCAN in VASP.", "check_against_measurements": {"summary": "Barriers for holes were compared with 18 photoemission values from three groups, mostly of simple oxides on GaN. A change of insulator within one group's values was 0.63 eV off, against 1.03 eV for predicting no change, but among the metal oxides alone it was hardly better than predicting no change. Barriers for electrons failed the same check (1.6 eV off, no better than no change), and oxynitrides, the interface's own dipole and the other properties are unchecked.", "properties": {"barrier for holes": {"bar": "missed, with an error in a change of 0.63 eV, where 0.5 was allowed and predicting no change gives 1.03", "least_change_taken_as_resolved": "0.65 eV"}}, "failed": {"barrier for electrons": "an error in a change of 1.63 eV, against a bar of 0.50 and 1.60 for predicting no change"}}, "known_limit": "Against 12 measured cases on GaN and SiC, ten of this method's conduction edges were within about 0.8 eV, as often high as low. MgO's was about 3 eV too low, and that of an oxide of Al and Ti 1.5 eV too high. So a change in the barrier for electrons between insulators was no better than predicting none.", "caveats": ["By our own rule, a cell is partly crystallised if its cations' strongest Bragg peak is over half a perfect crystal's. Glassy ones have 0.15 to 0.4 of it, and some lie between.", "The hybrid's gaps of these glasses can miss those of real films by about 2 eV either way. Silica's is 9.9 eV against a measured 8.9 (Afanas'ev and Stesmans, 2000), and MgO's barriers on GaN are 2.3 eV for holes and 0.1 for electrons, against a measured 1.2 and 2.8 (Supardan and colleagues, 2019)."], "quench_ps": 15.0, "partly_crystallised": false, "density_g_cm3": 2.633, "optical_permittivity_zz": 2.599, "gap_ev": {"r2scan": 4.961, "hse06": 6.153, "dielectric_dependent_pbe0": 8.291, "dielectric_dependent_pbe0_with_vibrations": 7.772}, "cations": {"Be": {"anions_around": 3.565, "median_bond_angstrom": 1.597}, "Ge": {"anions_around": 4.0, "median_bond_angstrom": 1.757}}, "largest_force_left_ev_angstrom": 0.024, "structure_from_learned_potential": {"lattice_angstrom": [[11.278, 0.0, 0.0], [0.0, 11.278, 0.0], [0.0, 0.0, 11.278]], "sites_fractional": [["O", 0.1046, 0.3324, 0.0272], ["O", 0.3686, 0.8811, 0.2014], ["Be", 0.27, 0.4292, 0.4739], ["O", 0.8483, 0.6283, 0.6332], ["O", 0.2088, 0.5212, 0.1718], ["O", 0.1087, 0.0138, 0.9363], ["Be", 0.4333, 0.4183, 0.957], ["Be", 0.9388, 0.1018, 0.7618], ["Be", 0.7126, 0.6485, 0.8587], ["Be", 0.6838, 0.1046, 0.4], ["Be", 0.6355, 0.4108, 0.515], ["O", 0.2451, 0.1562, 0.5769], ["O", 0.3532, 0.0061, 0.9539], ["O", 0.8129, 0.0275, 0.8238], ["Ge", 0.9218, 0.0915, 0.487], ["Be", 0.2279, 0.1128, 0.2233], ["O", 0.1551, 0.8648, 0.3325], ["O", 0.0088, 0.4079, 0.2727], ["Be", 0.7737, 0.0268, 0.6775], ["Be", 0.5733, 0.5197, 0.889], ["O", 0.6077, 0.7145, 0.5995], ["O", 0.785, 0.882, 0.667], ["O", 0.5746, 0.3424, 0.6407], ["Be", 0.1004, 0.2212, 0.7814], ["Be", 0.7838, 0.2284, 0.0892], ["O", 0.6192, 0.1524, 0.9234], ["O", 0.8719, 0.1131, 0.6328], ["O", 0.4032, 0.7118, 0.4872], ["O", 0.6733, 0.5692, 0.9759], ["Be", 0.4684, 0.1587, 0.2941], ["Be", 0.1657, 0.6659, 0.0442], ["O", 0.4787, 0.1335, 0.5964], ["Be", 0.8826, 0.687, 0.3683], ["O", 0.0327, 0.9905, 0.4831], ["O", 0.6112, 0.418, 0.3638], ["O", 0.6892, 0.2093, 0.4846], ["Be", 0.365, 0.3243, 0.3137], ["O", 0.1203, 0.3298, 0.6942], ["O", 0.5873, 0.0854, 0.3064], ["Ge", 0.4043, 0.9874, 0.0962], ["O", 0.6193, 0.5016, 0.1704], ["Be", 0.3745, 0.6659, 0.9111], ["Ge", 0.1313, 0.3888, 0.174], ["O", 0.214, 0.5532, 0.517], ["Be", 0.7057, 0.141, 0.8174], ["Be", 0.453, 0.4267, 0.6228], ["O", 0.5356, 0.5158, 0.5344], ["O", 0.6576, 0.1021, 0.6918], ["Ge", 0.892, 0.6323, 0.0181], ["O", 0.2542, 0.9797, 0.7686], ["O", 0.947, 0.9615, 0.1037], ["Be", 0.6338, 0.3852, 0.7594], ["Be", 0.1995, 0.0636, 0.6723], ["Be", 0.6444, 0.2888, 0.9335], ["O", 0.5608, 0.9838, 0.0902], ["Be", 0.0295, 0.3549, 0.4344], ["O", 0.169, 0.326, 0.4518], ["O", 0.2049, 0.7671, 0.1238], ["Be", 0.8848, 0.8557, 0.1639], ["Be", 0.6982, 0.7881, 0.1426], ["O", 0.0018, 0.4649, 0.5282], ["O", 0.5458, 0.3805, 0.884], ["O", 0.8532, 0.6323, 0.8668], ["O", 0.3899, 0.6477, 0.2202], ["O", 0.7396, 0.0973, 0.1189], ["Be", 0.3679, 0.2637, 0.1303], ["O", 0.3746, 0.1202, 0.1785], ["Be", 0.8687, 0.3266, 0.7918], ["Be", 0.2263, 0.296, 0.959], ["O", 0.3468, 0.3324, 0.0124], ["Be", 0.9177, 0.5812, 0.7546], ["Be", 0.0771, 0.9866, 0.0603], ["Be", 0.5548, 0.5941, 0.6613], ["Be", 0.3805, 0.2049, 0.5436], ["O", 0.7057, 0.3293, 0.0536], ["O", 0.5823, 0.7238, 0.1332], ["O", 0.3439, 0.3556, 0.5772], ["Be", 0.5156, 0.6876, 0.2452], ["O", 0.364, 0.4597, 0.3585], ["O", 0.0557, 0.8238, 0.8126], ["Ge", 0.7606, 0.7487, 0.5899], ["Be", 0.2284, 0.1916, 0.4333], ["Be", 0.6797, 0.5436, 0.3069], ["O", 0.2402, 0.7422, 0.6803], ["Be", 0.7681, 0.8876, 0.8066], ["Be", 0.5345, 0.6823, 0.483], ["Be", 0.9001, 0.4936, 0.2351], ["O", 0.6345, 0.5472, 0.7657], ["Be", 0.6365, 0.0753, 0.0266], ["O", 0.5001, 0.9463, 0.7679], ["Be", 0.5751, 0.3877, 0.2349], ["O", 0.8208, 0.7553, 0.0834], ["Be", 0.076, 0.5759, 0.4892], ["Be", 0.5724, 0.6012, 0.0692], ["Be", 0.2057, 0.8847, 0.2052], ["Be", 0.8766, 0.0719, 0.0963], ["Be", 0.2336, 0.0657, 0.897], ["O", 0.9638, 0.2352, 0.8438], ["O", 0.8186, 0.5705, 0.3138], ["O", 0.0604, 0.5793, 0.7402], ["Be", 0.6492, 0.0073, 0.2059], ["O", 0.9164, 0.2019, 0.075], ["Be", 0.1104, 0.9514, 0.8141], ["O", 0.455, 0.5598, 0.9672], ["O", 0.4263, 0.7842, 0.8772], ["O", 0.2352, 0.6514, 0.9161], ["O", 0.5763, 0.6359, 0.3563], ["O", 0.3784, 0.2133, 0.3977], ["O", 0.6779, 0.7901, 0.8491], ["Be", 0.7209, 0.4671, 0.0714], ["Be", 0.3288, 0.7545, 0.1703], ["Be", 0.5278, 0.049, 0.6896], ["O", 0.8016, 0.0232, 0.4053], ["Be", 0.1279, 0.9848, 0.3879], ["Be", 0.8684, 0.4872, 0.5865], ["Ge", 0.3192, 0.645, 0.5941], ["O", 0.788, 0.7741, 0.4413], ["Be", 0.5456, 0.8328, 0.8297], ["Be", 0.0439, 0.4417, 0.6772], ["O", 0.0717, 0.0803, 0.726], ["O", 0.472, 0.3022, 0.2178], ["O", 0.9252, 0.8133, 0.2886], ["Be", 0.0487, 0.7856, 0.3486], ["O", 0.9061, 0.4373, 0.7241], ["Be", 0.2111, 0.2951, 0.6011], ["O", 0.2121, 0.2033, 0.8667], ["O", 0.2443, 0.2841, 0.2169], ["O", 0.4118, 0.5592, 0.6941], ["O", 0.8569, 0.5008, 0.1003], ["O", 0.0183, 0.6712, 0.4162], ["O", 0.18, 0.1017, 0.3488], ["Be", 0.6015, 0.2024, 0.5993], ["O", 0.1787, 0.0097, 0.1473], ["Be", 0.799, 0.2904, 0.487], ["O", 0.7292, 0.8918, 0.229], ["Be", 0.9977, 0.2508, 0.9805], ["Ge", 0.1423, 0.7007, 0.795], ["O", 0.9276, 0.2463, 0.4455], ["O", 0.737, 0.2964, 0.8117], ["O", 0.0396, 0.6313, 0.0262], ["O", 0.7717, 0.4148, 0.5279], ["Be", 0.3137, 0.5446, 0.2543], ["Be", 0.8084, 0.884, 0.3498], ["Be", 0.3751, 0.9217, 0.8305], ["Be", 0.5033, 0.5071, 0.3988]]}, "structure_after_r2scan": {"lattice_angstrom": [[11.287, 0.152, -0.006], [0.152, 10.935, 0.071], [-0.006, 0.071, 11.669]], "sites_fractional": [["O", 0.1058, 0.3311, 0.0254], ["O", 0.3695, 0.8788, 0.1993], ["Be", 0.2707, 0.4295, 0.4761], ["O", 0.8484, 0.6307, 0.6381], ["O", 0.2083, 0.5216, 0.1698], ["O", 0.1147, 0.0158, 0.9389], ["Be", 0.4315, 0.4124, 0.9577], ["Be", 0.9426, 0.0973, 0.7567], ["Be", 0.7094, 0.6471, 0.8588], ["Be", 0.6859, 0.1105, 0.4012], ["Be", 0.6354, 0.4135, 0.511], ["O", 0.2517, 0.1474, 0.5778], ["O", 0.3585, 0.0105, 0.9594], ["O", 0.8215, 0.0242, 0.8172], ["Ge", 0.9236, 0.0837, 0.4883], ["Be", 0.2269, 0.121, 0.229], ["O", 0.1527, 0.8581, 0.3218], ["O", 0.0018, 0.4083, 0.2541], ["Be", 0.7771, 0.0275, 0.6766], ["Be", 0.567, 0.5204, 0.8907], ["O", 0.607, 0.7132, 0.5932], ["O", 0.7809, 0.8819, 0.6643], ["O", 0.576, 0.3447, 0.6446], ["Be", 0.1037, 0.2218, 0.783], ["Be", 0.7876, 0.2244, 0.0842], ["O", 0.6305, 0.1426, 0.9244], ["O", 0.8775, 0.1078, 0.6302], ["O", 0.399, 0.7227, 0.4903], ["O", 0.6657, 0.5704, 0.9748], ["Be", 0.4679, 0.1606, 0.2955], ["Be", 0.1585, 0.6813, 0.033], ["O", 0.488, 0.1293, 0.5895], ["Be", 0.8804, 0.6811, 0.3662], ["O", 0.0364, 0.9789, 0.4807], ["O", 0.6099, 0.4174, 0.3612], ["O", 0.6917, 0.2137, 0.4887], ["Be", 0.3575, 0.3257, 0.3148], ["O", 0.1239, 0.3267, 0.6913], ["O", 0.5918, 0.0957, 0.3083], ["Ge", 0.4059, 0.9904, 0.0988], ["O", 0.6195, 0.4998, 0.1693], ["Be", 0.3691, 0.6675, 0.9118], ["Ge", 0.126, 0.3912, 0.1678], ["O", 0.2128, 0.5547, 0.522], ["Be", 0.7118, 0.1374, 0.8185], ["Be", 0.4536, 0.4275, 0.6194], ["O", 0.5295, 0.5157, 0.5269], ["O", 0.6609, 0.1055, 0.6956], ["Ge", 0.8859, 0.6353, 0.0156], ["O", 0.2595, 0.9786, 0.7778], ["O", 0.959, 0.9517, 0.101], ["Be", 0.6311, 0.3847, 0.7613], ["Be", 0.2065, 0.0586, 0.6765], ["Be", 0.6468, 0.2847, 0.9319], ["O", 0.5619, 0.9882, 0.0976], ["Be", 0.0322, 0.3458, 0.4646], ["O", 0.1697, 0.3231, 0.4588], ["O", 0.207, 0.7779, 0.1106], ["Be", 0.9044, 0.8402, 0.156], ["Be", 0.6936, 0.7922, 0.1501], ["O", 0.0017, 0.465, 0.5374], ["O", 0.5433, 0.3764, 0.8834], ["O", 0.8508, 0.6287, 0.8687], ["O", 0.3885, 0.6442, 0.2152], ["O", 0.7462, 0.0906, 0.1203], ["Be", 0.365, 0.2657, 0.136], ["O", 0.3773, 0.1209, 0.1847], ["Be", 0.869, 0.3261, 0.7952], ["Be", 0.2273, 0.2952, 0.9616], ["O", 0.347, 0.3265, 0.0164], ["Be", 0.9154, 0.5818, 0.7572], ["Be", 0.0861, 0.9881, 0.0599], ["Be", 0.5534, 0.5992, 0.6643], ["Be", 0.3859, 0.2006, 0.5398], ["O", 0.7049, 0.3258, 0.0475], ["O", 0.5784, 0.7269, 0.134], ["O", 0.347, 0.3526, 0.5756], ["Be", 0.5098, 0.6943, 0.2438], ["O", 0.3567, 0.4623, 0.361], ["O", 0.0504, 0.8306, 0.8102], ["Ge", 0.7583, 0.7499, 0.5849], ["Be", 0.2313, 0.1844, 0.4371], ["Be", 0.6761, 0.5455, 0.3035], ["O", 0.2333, 0.7471, 0.6769], ["Be", 0.7723, 0.8843, 0.8008], ["Be", 0.5296, 0.6809, 0.4813], ["Be", 0.8946, 0.4939, 0.2247], ["O", 0.6299, 0.5501, 0.7695], ["Be", 0.6432, 0.07, 0.0304], ["O", 0.5006, 0.9505, 0.7699], ["Be", 0.5712, 0.3889, 0.2373], ["O", 0.814, 0.7613, 0.0842], ["Be", 0.0757, 0.5752, 0.4922], ["Be", 0.5705, 0.6037, 0.0712], ["Be", 0.2065, 0.8893, 0.202], ["Be", 0.8826, 0.064, 0.0952], ["Be", 0.2386, 0.0673, 0.8998], ["O", 0.9684, 0.2354, 0.8437], ["O", 0.8138, 0.5704, 0.306], ["O", 0.0581, 0.5784, 0.7451], ["Be", 0.6469, 0.0103, 0.2119], ["O", 0.9193, 0.1955, 0.0659], ["Be", 0.1125, 0.9559, 0.8191], ["O", 0.4477, 0.5574, 0.9663], ["O", 0.4284, 0.7842, 0.8777], ["O", 0.2286, 0.6578, 0.9117], ["O", 0.5688, 0.6405, 0.354], ["O", 0.3769, 0.2114, 0.398], ["O", 0.6794, 0.792, 0.8467], ["Be", 0.7173, 0.4653, 0.069], ["Be", 0.3277, 0.7534, 0.1607], ["Be", 0.5331, 0.0494, 0.6886], ["O", 0.8042, 0.0246, 0.4047], ["Be", 0.1308, 0.9768, 0.3868], ["Be", 0.8667, 0.4895, 0.5924], ["Ge", 0.3169, 0.6506, 0.5921], ["O", 0.7907, 0.7716, 0.4418], ["Be", 0.5473, 0.8343, 0.8312], ["Be", 0.0443, 0.4419, 0.6805], ["O", 0.0774, 0.0783, 0.7283], ["O", 0.4647, 0.309, 0.222], ["O", 0.9216, 0.8088, 0.284], ["Be", 0.0456, 0.7811, 0.3438], ["O", 0.9053, 0.4355, 0.7238], ["Be", 0.2168, 0.2908, 0.6027], ["O", 0.215, 0.2077, 0.8662], ["O", 0.2391, 0.2826, 0.2191], ["O", 0.413, 0.5614, 0.6883], ["O", 0.8513, 0.5011, 0.0941], ["O", 0.0161, 0.6663, 0.4136], ["O", 0.1843, 0.0962, 0.3523], ["Be", 0.6057, 0.2045, 0.6011], ["O", 0.1797, 0.0213, 0.1486], ["Be", 0.8015, 0.2945, 0.4905], ["O", 0.7118, 0.8876, 0.2443], ["Be", 0.0023, 0.2463, 0.9766], ["Ge", 0.1394, 0.7042, 0.7895], ["O", 0.9305, 0.246, 0.4538], ["O", 0.7382, 0.2961, 0.8132], ["O", 0.0312, 0.649, 0.0393], ["O", 0.7705, 0.4232, 0.5283], ["Be", 0.3087, 0.5442, 0.2526], ["Be", 0.8036, 0.8821, 0.3465], ["Be", 0.3799, 0.9248, 0.836], ["Be", 0.498, 0.5072, 0.3956]]}, "run_times": ["r²SCAN and HSE06 on the channel's crystal in our DFT code (8 atoms): 8 s on 16 vCPUs (Intel Xeon).", "melt, quench and vibrations of the glass with PET-MAD, 6 runs (145 atoms): 3,187 to 4,800 s each on 4 vCPUs (AMD EPYC).", "r²SCAN relaxation of the glass in our DFT code, 6 runs (145 atoms): 124 to 585 s each on 16 vCPUs (AMD EPYC, Intel Xeon).", "levels of the glass in our DFT code, once with HSE06 and twice with dielectric-dependent PBE0, 6 runs (145 atoms): 192 to 377 s each on 16 vCPUs (AMD EPYC, Intel Xeon).", "melt and quench of the insulator on the channel with PET-MAD, 10 runs (314 atoms): 1,521 to 2,587 s each on 16 vCPUs (AMD EPYC).", "r²SCAN relaxation of the stack in our DFT code, 10 runs (410 atoms): 165 to 643 s each on 16 vCPUs (AMD EPYC, Intel Xeon)."]}